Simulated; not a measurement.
{"formula": "Ba2Sb3", "space_group": "P2_1/c", "property": "surface energy and band edges", "of": {"face": "(0 0 1)", "terminations": ["half a plane of Sb, with Sb at 0.14 Å and 2 Ba at 1.15 Å beneath it as cut", "half a plane of Sb, with 2 Sb at 1.25 Å beneath it as cut"]}, "method": {"name": "r²SCAN+rVV10 on a slab", "program": "dft"}, "notes": ["The cut leaves half of one plane on each side, and a face that ends in a whole plane can have very different values.", "The slab's two sides differ, so its energy and stress are their means, and any pair of numbers is in the order of the terminations.", "The slab is bare and stoichiometric. A learned potential (PET-OMat) chose its cut and starting positions, from which r²SCAN+rVV10 relaxed it, with its middle held.", "The values leave out spin–orbit coupling.", "The remaining notes are on the crystal's structure and ground state.", "Without spin–orbit coupling, a narrow gap in r²SCAN+rVV10 of a compound of Sb, Te, Hg or Tl can be too wide as well as too narrow."], "caution": "Some of these results are doubtful; see the notes after them.", "structure": {"cell": {"a": 6.969, "b": 13.516, "c": 15.881, "beta": 90.25}, "sites": [["Ba", "4e", 0.024, 0.2273, 0.2387], ["Ba", "4e", 0.2478, 0.6229, 0.0077], ["Ba", "4e", 0.2514, 0.126, 0.9922], ["Ba", "4e", 0.4731, 0.5246, 0.2446], ["Sb", "4e", 0.0007, 0.0205, 0.6683], ["Sb", "4e", 0.1024, 0.5484, 0.6581], ["Sb", "4e", 0.2416, 0.1162, 0.4197], ["Sb", "4e", 0.2599, 0.6336, 0.4287], ["Sb", "4e", 0.411, 0.7056, 0.6652], ["Sb", "4e", 0.4935, 0.2295, 0.6593]], "relaxed_in": "r²SCAN+rVV10", "starting_structure": "a calculated one from the Materials Project", "slab": {"atoms": 160, "thickness_A": 31.8, "surface_cell": {"a": 13.52, "b": 13.94, "gamma": 90.0}}}, "values": {"mean_surface_energy_J_per_m2": null, "ionisation_energy_eV": null, "electron_affinity_eV": null}, "ground_state": {"method": "r²SCAN+rVV10", "program": "dft", "energy_above_hull_meV_per_atom": 0, "magnetic_order": "none"}, "notes_on_the_results": {"notes": ["More than 3.5 Å below the face, neighbouring atoms move 0.7 Å against each other as the slab relaxes, so it may no longer be a piece of this crystal. So its figures are unreliable, and none is given as a value.", "The cut breaks 13.8 Ba–Sb (3.51 to 3.74 Å) and 1.6 Sb–Sb (2.86 to 2.89 Å) bonds per nm², besides 1.1 Ba–Ba (4.28 Å) contacts, for the two new faces together."], "on_the_method": {"known_error": "None applies, since it gives no value."}}, "run_times": {"this_property": ["The learned potential PET-OMat, first guess at the structure, which DFT may not use (40 atoms): 9 s on 4 vCPUs (Intel Xeon).", "The learned potential PET-OMat, screening and relaxations of candidate slabs, 4 runs: from 97 s (at most 128 atoms, 1 face) to 7.1 min (at most 128 atoms, 13 faces) on 16 vCPUs (AMD EPYC), summing to 14 min.", "r²SCAN+rVV10 relaxation in a fixed cell, 11 runs (cell with vacuum): from 2.2 min (40 atoms, 8 k-points, 6 steps) to 11 min (80 atoms, 9 k-points, 6 steps) on 16 vCPUs, summing to 53 min.", "r²SCAN+rVV10 relaxation in a fixed cell, 2 runs (40 atoms, 8 k-points, cell with vacuum): 6 s (9 steps) and 6 s (7 steps) on one H100 GPU.", "r²SCAN+rVV10 relaxation in a fixed cell (160 atoms, 9 k-points, cell with vacuum, 14 steps): 27 min on 32 vCPUs (Intel Xeon).", "r²SCAN+rVV10 single point, 22 runs: from 24 s (40 atoms, 36 k-points) to 20 min (160 atoms, 9 k-points, cell with vacuum) on 16 vCPUs, summing to 85 min.", "r²SCAN+rVV10 single point, 2 runs (160 atoms, 16 k-points, cell with vacuum): 16 to 17 min each on 32 vCPUs (Intel Xeon).", "r²SCAN+rVV10 single point (40 atoms, 10 k-points, cell with vacuum): 3 s on one H100 GPU.", "r²SCAN+rVV10 single point with band energies, 5 runs: from 21 s (40 atoms, 12 k-points, bands at 1 k-point) to 14 min (120 atoms, 6 k-points, bands at 14 k-points, cell with vacuum) on 16 vCPUs (Intel Xeon), summing to 33 min.", "HSE06 single point with band energies (40 atoms, 4 k-points, bands at 6 k-points): 1.9 min on 32 vCPUs (Intel Xeon).", "HSE06 single point, 3 runs (cell with vacuum): from 7.3 min to 8.2 min (both of those: 40 atoms, 6 k-points) on 16 vCPUs (Intel Xeon), summing to 23 min.", "Together these used 88 vCPU-hours and 16 s of an H100.", "These runs were for 7 cuts of its faces together."]}}